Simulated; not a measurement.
{"formula": "PtAl3", "space_group": "P2_1/m", "property": "Bader charges", "method": {"name": "r²SCAN, with Bader's analysis of the density", "program": "our DFT code", "known_error": "In our tests on over 100 crystals, our DFT code's and VASP's mean charges of an element differed by 0.01 e in the median, and by about 0.3 e at most, in perchlorates, where our DFT code's match a calculation with all the electrons."}, "notes": ["Sites are numbered by element in the order of the structure's list, and are given only where an element's atoms differ by 0.05 e or more.", "A Bader charge is not an oxidation state: in a salt it's usually smaller, and in an alloy it also counts how the atoms share the space.", "Our own script averages the atoms' charges, and gives any maximum of the density on a bond between two like atoms of a non-metal or metalloid to those atoms.", "Electrons between the atoms, as in an electride, count as an atom's unless the density has a maximum there.", "The values leave out spin–orbit coupling."], "caution": "The crystal's structure or ground state is in some doubt; see the notes after the results.", "values": {"mean_charges_e": {"Pt": -4.45, "Al": 1.48}, "charges_of_unlike_sites_e": {"Al1": 1.7, "Al2": 1.38}, "mean_basin_volumes_Å3": {"Pt": 36.5, "Al": 9.6}}, "structure": {"cell": {"a": 3.795, "b": 7.82, "c": 4.755, "beta": 112.45}, "sites": [["Pt", "2e", 0.2152, 0.25, 0.444], ["Al", "2e", 0.9169, 0.25, 0.8675], ["Al", "4f", 0.3569, 0.5462, 0.7156]], "relaxed_in": "r²SCAN", "starting_structure": "a calculated one from the Alexandria database"}, "ground_state": {"method": "r²SCAN", "program": "our DFT code", "energy_above_hull_meV_per_atom": 57, "magnetic_order": "none"}, "notes_on_the_results": {"notes": ["The remaining notes are on the crystal's structure and ground state.", "Another structure of this formula, one built by analogy with a form of NiAl₃, in space group Pnma, lies 22 meV per atom below the crystal."]}, "run_times": {"this_property": ["Our DFT code, r²SCAN single point with Bader charges (8 atoms, 700 k-points): 13 s on 16 vCPUs (Intel Xeon)."]}}